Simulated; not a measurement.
{"reaction": "SiMe3(NEt2) → SiHMe3 + EtN=CHMe", "what": "β-Hydride elimination from NEt2 in (diethylamino)trimethylsilane, in the gas", "ligands": {"Me": "methyl", "NEt2": "diethylamido"}, "about": "Each species is calculated as one uncharged molecule in vacuum, in its lowest form found, whatever its form in a real solid, liquid or vapour. Molecules are chosen to fill series, and some have never been made.", "series": ["β-Hydride elimination from NEt2 in MMe3(NEt2), in the gas", "β-Hydride elimination from X in SiMe3X, in the gas", "β-Hydride elimination from NEt2 in Si(NEt2)Z3, in the gas"], "method": {"program": "The DFT code, in Gaussian basis sets, with all electrons and scalar relativity (X2C).", "structures": "Shapes, conformers and spins were searched with the learned potential OrbMol-v2. The lowest few of each spin were then relaxed in PBE0-D3(BJ), which also gave the harmonic vibrations. That used x2c-TZVPPall on C and H, and the energies' basis on other atoms.", "energies": "Single points on those structures, each with a search for lower electronic states, in x2c-TZVPPall (quadruple zeta from K on) with added diffuse functions, and with no counterpoise correction. Open shells are unrestricted, and so is a singlet where that lowers it. Each species has the spin that is lowest in ωB97M-V, which is the main method. ωB97M(2) is a double hybrid.", "CCSD(T)": "On restricted Hartree–Fock orbitals, in x2c-TZVPPall, plus MP2's change on going to x2c-QZVPPall with added diffuse functions. Hf to Hg instead have cc-pwCVTZ-PP and cc-pwCVQZ-PP, with core potentials. The valence is correlated, with any shells just under it, and the rest is frozen. It isn't extrapolated to a complete basis.", "thermal_terms": "An ideal gas at 1 bar, of rigid rotors with PBE0-D3(BJ)'s unscaled harmonic vibrations. The entropy of modes under about 100 cm⁻¹ is damped by Grimme's formula. Only one conformer counts, so entropies and free energies of floppy molecules are rough. All the methods share these terms, and the spin–orbit shift.", "charges_and_bond_orders": "Intrinsic charges and spin populations come from the DFT code's own form of intrinsic atomic orbitals, and bond orders are Wiberg–Mayer indices in similar orbitals.", "spin_orbit_coupling": "Only degenerate radicals' first-order lowering is counted, from their PBE0 orbitals, or for a free atom from the DFT code's built-in PBE atom."}, "check_against_measurements": "This kind of step is unchecked, as the check had no such case. On 16 measured enthalpies of reductive elimination (of H2, CH4, SiH4 or a halogen, mostly from groups 13 and 14), ωB97M-V is off by a mean of 11 kJ/mol (3.7%), and passes the marks that were set beforehand.", "check_of_the_search": "Of 139 random reactions that were searched again, with 2.5 times the effort and other random starts, 0 of 263 species and 2 of 32 saddles came out over 4 kJ/mol lower. The largest fall in a barrier was 41 kJ/mol (13%). The reaction enthalpies moved by a mean of 0.1 kJ/mol (0.04%). That leaves out 1 whose repeat hadn't ended.", "products_less_reactants": {"enthalpy_at_298_K_kJ_per_mol": {"ωB97M-V": 129.5, "PBE0-D3(BJ)": 132.6, "r²SCAN-D4": 124.1, "ωB97M(2)": 126.8, "CCSD(T)": 126.2}, "agreement": "The 5 values agree on its sign. They span 8 kJ/mol, or 7% of ωB97M-V's.", "its_parts_kJ_per_mol": {"ωB97M-V electronic energy": 145.7, "spin–orbit shift": 0.0, "PBE0-D3(BJ) zero-point energy": -17.3, "heating to 298 K": 1.1}, "PBE0-D3(BJ)_entropy_at_298_K_J_per_mol_K": 177, "ωB97M-V_Gibbs_energy_at_1_bar_kJ_per_mol": {"298 K": 77, "500 K": 39, "700 K": 1}, "D3(BJ)_dispersion's_part_of_PBE0's_value_kJ_per_mol": 23.0}, "barrier": {"path": "One step, in the reactant's spin, in which a hydrogen moves from the ligand's β carbon to the centre, through a four-membered ring. No other mechanism was searched, and one may be faster.", "search": "It's the lowest found in 24 tries with the learned potential OrbMol-v2, refined in PBE0-D3(BJ). Only the potential's own saddle, which lies close by, was followed downhill to both sides.", "check_against_measurements": "This reaction counts as unchecked, as the check had too few cases like it. A check on 9 measured activation energies (of β-hydride elimination from alkyls of B, Al and Ga, and of the decay of SiH4, Si2H6 and GeH4) missed its marks, as only 5 gave a saddle in PBE0. With ωB97M-V added for such saddles, 9 of the same cases give one, and ωB97M-V is off by a mean of 10 kJ/mol (6.3%), and most on Si2H6, whose saddle lies under its products. Its changes between like molecules are 83% off, and too few are clear for a verdict.", "from_the_separate_reactants_to_the_saddle_without_tunnelling": {"enthalpy_at_298_K_kJ_per_mol": {"ωB97M-V": 333.9, "PBE0-D3(BJ)": 326.8, "r²SCAN-D4": 316.2, "ωB97M(2)": 336.4, "CCSD(T)": 335.1}, "agreement": "The 5 values agree on its sign. They span 20 kJ/mol, or 6% of ωB97M-V's.", "its_parts_kJ_per_mol": {"ωB97M-V electronic energy": 351.8, "spin–orbit shift": 0.0, "PBE0-D3(BJ) zero-point energy": -16.3, "heating to 298 K": -1.5}, "PBE0-D3(BJ)_entropy_at_298_K_J_per_mol_K": -12, "ωB97M-V_Gibbs_energy_at_1_bar_kJ_per_mol": {"298 K": 337, "500 K": 339, "700 K": 341}, "D3(BJ)_dispersion's_part_of_PBE0's_value_kJ_per_mol": -1.8}, "saddle_in_PBE0-D3(BJ)": {"imaginary_wavenumber_cm⁻¹": 656, "breaking": [{"bond": "C–H", "length_Å": 2.01, "order": 0.16}, {"bond": "Si–N", "length_Å": 1.893, "order": 0.56}], "forming": [{"bond": "Si–H", "length_Å": 1.734, "order": 0.46}], "moving_hydrogen's_intrinsic_charge_e": -0.32, "centre's_intrinsic_charge_e": 1.13, "atoms_Å": "Si 0.000 0.000 0.000; C -1.815 -0.332 -0.415; H -1.860 -0.978 -1.295; H -2.322 0.597 -0.679; H -2.346 -0.815 0.409; C 1.432 -1.058 -0.667; H 1.579 -0.956 -1.742; H 2.366 -0.802 -0.156; H 1.231 -2.107 -0.426; C 0.092 -0.708 1.796; H 1.076 -0.554 2.252; H -0.077 -1.790 1.764; H -0.656 -0.297 2.481; C 1.781 2.407 -1.103; C 0.465 2.516 -0.430; N 0.060 1.801 0.581; C -0.883 2.352 1.536; C -0.209 2.744 2.838; H 1.684 2.597 -2.171; H 2.422 3.195 -0.679; H 2.254 1.443 -0.946; H -0.043 3.475 -0.591; H 0.004 0.875 -1.496; H -1.367 3.226 1.085; H -1.661 1.611 1.728; H 0.285 1.882 3.287; H 0.542 3.518 2.668; H -0.945 3.128 3.547"}}, "rates": {"method": "Transition-state theory for this one path, with no tunnelling or recrossing. It's capped where the step or its reverse would outrun the collisions of hard spheres 5 Å across. It's the forward rate alone, in the high-pressure limit, so a small molecule at a reactor's pressure can be far slower, and a surface far faster. The rates aren't checked against measurements, and an error of 10 kJ/mol changes one 8-fold at 300 °C. The methods share their entropies, whose error can be tenfold too, and isn't in the spread.", "200 °C": {"log10_of_the_rate_per_s": {"ωB97M-V": -24.4, "PBE0-D3(BJ)": -23.7, "r²SCAN-D4": -22.5, "ωB97M(2)": -24.7, "CCSD(T)": -24.6}, "spread_across_methods_in_powers_of_ten": 2.2, "in_ωB97M-V": {"set_by": "the saddle", "ΔH_kJ_per_mol": 334, "log10_of_the_prefactor_of_exp(−ΔH/RT)_per_s": 12.4}}, "300 °C": {"log10_of_the_rate_per_s": {"ωB97M-V": -17.9, "PBE0-D3(BJ)": -17.3, "r²SCAN-D4": -16.3, "ωB97M(2)": -18.1, "CCSD(T)": -18.0}, "spread_across_methods_in_powers_of_ten": 1.8, "in_ωB97M-V": {"set_by": "the saddle", "ΔH_kJ_per_mol": 334, "log10_of_the_prefactor_of_exp(−ΔH/RT)_per_s": 12.5}}, "400 °C": {"log10_of_the_rate_per_s": {"ωB97M-V": -13.3, "PBE0-D3(BJ)": -12.8, "r²SCAN-D4": -11.9, "ωB97M(2)": -13.5, "CCSD(T)": -13.4}, "spread_across_methods_in_powers_of_ten": 1.6, "in_ωB97M-V": {"set_by": "the saddle", "ΔH_kJ_per_mol": 334, "log10_of_the_prefactor_of_exp(−ΔH/RT)_per_s": 12.6}}}, "species": [{"species": "SiMe3(NEt2)", "name": "(diethylamino)trimethylsilane", "formula": "C7H19NSi", "spin": "singlet", "starts_relaxed": {"by the learned potential": 36, "by DFT, until clearly higher": 3}, "in_PBE0-D3(BJ)": {"bonds_to_the_centre": [{"ligand": "Me", "count": 3, "distances_Å": {"Si–C": 1.878}, "bond_order": 0.84, "relaxed_force_constant_N_per_m": 275, "ligand's_intrinsic_charge_e": -0.32}, {"ligand": "NEt2", "count": 1, "distances_Å": {"Si–N": 1.729}, "bond_order": 0.85, "relaxed_force_constant_N_per_m": 401, "ligand's_intrinsic_charge_e": -0.35}], "angles_degrees": {"C–Si–C": [108, 109, 110], "C–Si–N": [109, 112]}, "centre's_charge_e": {"intrinsic": 1.28, "Bader": 2.94}, "dipole_moment_D": 0.32, "highest_filled_level_eV": -5.93, "orbital_gap_eV": 5.69, "zero_point_energy_kJ_per_mol": 656.9, "entropy_at_298_K_J_per_mol_K": 484, "strongest_harmonic_infrared_bands_[cm⁻¹,km/mol]": [[852, 158], [862, 114], [1224, 86], [1270, 104], [3120, 133]], "atoms_Å": "Si 0.000 0.000 0.000; C -1.567 -0.393 -0.958; H -1.468 -0.116 -2.010; H -2.422 0.154 -0.552; H -1.801 -1.460 -0.919; C 1.383 -1.047 -0.708; H 1.594 -0.787 -1.748; H 2.304 -0.913 -0.137; H 1.117 -2.107 -0.684; C -0.265 -0.419 1.804; H 0.626 -0.212 2.400; H -0.492 -1.484 1.901; H -1.101 0.134 2.236; C 2.299 2.632 -1.448; C 0.838 2.213 -1.400; N 0.438 1.669 -0.117; C 0.115 2.653 0.892; C -1.288 3.236 0.775; H 2.551 3.064 -2.420; H 2.521 3.380 -0.684; H 2.948 1.773 -1.272; H 0.201 3.066 -1.668; H 0.658 1.465 -2.179; H 0.235 2.204 1.881; H 0.849 3.466 0.848; H -1.451 3.683 -0.207; H -2.042 2.458 0.915; H -1.456 4.010 1.528"}}, {"species": "SiHMe3", "name": "trimethylsilane", "formula": "C3H10Si", "spin": "singlet", "starts_relaxed": {"by the learned potential": 16, "by DFT, until clearly higher": 1}, "in_PBE0-D3(BJ)": {"bonds_to_the_centre": [{"ligand": "H", "count": 1, "distances_Å": {"Si–H": 1.493}, "bond_order": 0.92, "relaxed_force_constant_N_per_m": 271, "ligand's_intrinsic_charge_e": -0.16}, {"ligand": "Me", "count": 3, "distances_Å": {"Si–C": 1.873}, "bond_order": 0.91, "relaxed_force_constant_N_per_m": 285, "ligand's_intrinsic_charge_e": -0.29}], "angles_degrees": {"C–Si–C": [110], "C–Si–H": [109]}, "centre's_charge_e": {"intrinsic": 1.03, "Bader": 2.81}, "dipole_moment_D": 0.59, "highest_filled_level_eV": -8.54, "orbital_gap_eV": 8.36, "zero_point_energy_kJ_per_mol": 311.5, "entropy_at_298_K_J_per_mol_K": 331, "strongest_harmonic_infrared_bands_[cm⁻¹,km/mol]": [[868, 61], [911, 317], [1273, 77], [2176, 158], [3130, 58]], "atoms_Å": "Si 0.000 0.000 0.000; H -1.474 -0.203 0.126; C 0.868 -1.176 1.171; H 0.572 -0.993 2.206; H 1.953 -1.056 1.107; H 0.632 -2.216 0.934; C 0.400 1.775 0.447; H 0.096 2.003 1.471; H -0.112 2.474 -0.218; H 1.474 1.962 0.366; C 0.504 -0.354 -1.769; H -0.006 0.313 -2.466; H 1.581 -0.216 -1.899; H 0.263 -1.381 -2.051"}}, {"species": "EtN=CHMe", "name": "N-ethylethanimine", "formula": "C4H9N", "smiles": "CC=NCC", "spin": "singlet"}], "run_times": ["search over shapes, conformers and spins, with the learned potential OrbMol-v2, 3 runs (14 to 28 atoms): 21 to 63 s each on 4 vCPUs (AMD EPYC, Intel Xeon).", "PBE0-D3(BJ) relaxations and vibrations, in the DFT code (28 atoms): 122 s on 8 vCPUs (AMD EPYC).", "single points in four functionals, with PBE0's charges and bond orders, in the DFT code, 2 runs (28 atoms): 105 to 122 s each on 8 vCPUs (AMD EPYC).", "PBE0-D3(BJ) relaxations and vibrations, in the DFT code, 2 runs (14 atoms): 23 s each on 4 vCPUs (AMD EPYC).", "single points in four functionals, with PBE0's charges and bond orders, in the DFT code, 2 runs (14 atoms): 47 to 48 s each on 4 vCPUs (AMD EPYC).", "CCSD(T) in a triple-zeta basis, and MP2 in a quadruple-zeta one, in the DFT code, 2 runs (28 atoms): 23 to 24 s each on one H200.", "CCSD(T) in a triple-zeta basis, and MP2 in a quadruple-zeta one, in the DFT code, 2 runs (14 atoms): 14 to 19 s each on 16 vCPUs (AMD EPYC).", "search for the saddle point, with the learned potential OrbMol-v2 (28 atoms): 767 s on 4 vCPUs (AMD EPYC).", "PBE0-D3(BJ) saddle search and vibrations, in the DFT code (28 atoms): 105 s on 8 vCPUs (AMD EPYC)."]}